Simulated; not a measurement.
{"series": "S in place of Si at the grain boundaries of MoSi2 (C11b)", "what_changes": "the boundary", "about": "These values are gathered from the members' own records, and the series may have further members that aren't given here. A pair of members is compared in the methods that have both. The methods disagree on it if two put it in opposite orders, each by more than any stated margin, and it's otherwise too close to tell if one is within that margin. Signs are counted likewise. A percentage is null where the mean size is within the margin. Agreement between methods doesn't show that they're right.", "quantities": [{"quantity": "segregation energy, in eV: the guest's lowest form at the boundary less its lowest in the bulk, so negative where it's bound", "methods_and_checks": [{"for": ["(103)[010] symmetric tilt boundary", "(211) twin boundary", "(114)[1-10] symmetric tilt boundary"], "about": "r²SCAN relaxations, from a learned potential's search, with the other methods as single points on those structures, scaled to their own lattices. They're at 0 K, with one guest in a small periodic cell. A guest is kept to its named sort of site, in the bulk too, though it may prefer another. In our tests on 6 cases in conducting compounds, twice the area moved the lowest segregation energy by 0.03 eV on average (3% of the mean size, and at most 0.05 eV), and the change in the work of separation by 0.02 eV on average (2% of the mean size, and at most 0.03 eV). Harder searches on other potentials found a form over 0.05 eV lower, in the bulk or at the boundary, in 1 of 20 random cases, and on the faces in 1 of 20. The wider cells were of NiAl, RuAl and TiN, the searches were in those, ZrN and TaN, and neither had a silicide or an antisite. The perfect crystal's energy, from which a segregation energy counts, is corrected to a cell of 432 sites, by a method's own change there, or else by that of r²SCAN (or RPBE, for RPBE+D4). In MoSi2 and WSi2 a defect's energy can converge slowly with the cell's size. So a weak binding's sign may differ at a lower coverage. Too few measurements could be compared to pass or fail our segregation energies in conducting compounds. Against the only one, a loosely measured free energy in NiAl, r²SCAN bound the guest too strongly, by 438% of the measured size."}, {"for": ["(112)[1-10] symmetric tilt boundary"], "about": "r²SCAN relaxations, from a learned potential's search, with the other methods as single points on those structures, scaled to their own lattices. They're at 0 K, with one guest in a small periodic cell. A guest is kept to its named sort of site, in the bulk too, though it may prefer another. In our tests on 6 cases in conducting compounds, twice the area moved the lowest segregation energy by 0.03 eV on average (3% of the mean size, and at most 0.05 eV), and the change in the work of separation by 0.02 eV on average (2% of the mean size, and at most 0.03 eV). Harder searches on other potentials found a form over 0.05 eV lower, in the bulk or at the boundary, in 1 of 20 random cases, and on the faces in 1 of 20. The wider cells were of NiAl, RuAl and TiN, the searches were in those, ZrN and TaN, and neither had a silicide or an antisite. In MoSi2 and WSi2 a defect's energy can converge slowly with the cell's size. So a weak binding's sign may differ at a lower coverage. For Si sites at this twin the two cells' errors mostly cancel, so the perfect crystal's usual cell is kept. Too few measurements could be compared to pass or fail our segregation energies in conducting compounds. Against the only one, a loosely measured free energy in NiAl, r²SCAN bound the guest too strongly, by 438% of the measured size."}], "members": [{"member": "(103)[010] symmetric tilt boundary", "r²SCAN": -0.27, "PBEsol": -0.24, "RPBE": -0.31}, {"member": "(211) twin boundary", "r²SCAN": -1.05, "PBEsol": -0.98, "RPBE": -1.0}, {"member": "(112)[1-10] symmetric tilt boundary", "r²SCAN": -1.11, "PBEsol": -0.95, "RPBE": -0.96}, {"member": "(114)[1-10] symmetric tilt boundary", "r²SCAN": -1.19, "PBEsol": -1.05, "RPBE": -1.15}], "agreement": {"margin": 0.05, "all methods": {"on_each_member's_sign": {"agree": 4, "disagree": 0}, "on_each_pair's_order": {"agree": 5, "disagree": 0, "too_close_to_tell": 1}}, "PBEsol against r²SCAN": {"on_each_member's_sign": {"agree": 4, "disagree": 0}, "on_each_pair's_order": {"agree": 5, "disagree": 0, "too_close_to_tell": 1}, "mean_difference": 0.1, "mean_absolute_difference_as_percent_of_the_mean_size": 11.0, "mean_absolute_difference_in_changes_between_members_as_percent_of_their_mean_size": 16.3}, "RPBE against r²SCAN": {"on_each_member's_sign": {"agree": 4, "disagree": 0}, "on_each_pair's_order": {"agree": 5, "disagree": 0, "too_close_to_tell": 1}, "mean_difference": 0.05, "mean_absolute_difference_as_percent_of_the_mean_size": 7.7, "mean_absolute_difference_in_changes_between_members_as_percent_of_their_mean_size": 20.6}}}, {"quantity": "change in the ideal work of separation, in eV for each guest, when the boundary is parted into two free faces, with the guest in its lowest form on or just under either face", "methods_and_checks": ["r²SCAN relaxations, from a learned potential's search, with the other methods as single points on those structures, scaled to their own lattices. They're at 0 K, with one guest in a small periodic cell. A guest is kept to its named sort of site, in the bulk too, though it may prefer another. In our tests on 6 cases in conducting compounds, twice the area moved the lowest segregation energy by 0.03 eV on average (3% of the mean size, and at most 0.05 eV), and the change in the work of separation by 0.02 eV on average (2% of the mean size, and at most 0.03 eV). Harder searches on other potentials found a form over 0.05 eV lower, in the bulk or at the boundary, in 1 of 20 random cases, and on the faces in 1 of 20. The wider cells were of NiAl, RuAl and TiN, the searches were in those, ZrN and TaN, and neither had a silicide or an antisite. Too few measurements could be compared to pass or fail our changes to cohesion in conducting compounds. r²SCAN had the right sign for 0 of 2 guests that mechanical tests find to strengthen NiAl's boundaries, or for 2 of 2 with the guest left where the cut finds it. No other compound was checked."], "members": [{"member": "(103)[010] symmetric tilt boundary", "r²SCAN": -2.62, "PBEsol": -2.02, "RPBE": -2.43}, {"member": "(211) twin boundary", "r²SCAN": -1.71, "PBEsol": -1.51, "RPBE": -1.64}, {"member": "(112)[1-10] symmetric tilt boundary", "r²SCAN": -2.02, "PBEsol": -1.72, "RPBE": -1.95}, {"member": "(114)[1-10] symmetric tilt boundary", "note": "Relaxed again without the guest, the host of the form that the cut leaves ends in another form, 0.40 eV below the clean parted cell in r²SCAN. The guest's energies there count from that host. If it takes that form only once the guest has gone, they're too high by as much. In r²SCAN, on the faces, the cell without the guest is magnetic, which may be an artefact. So its faces are metastable, and the value of a guest that disturbs them is unsure by up to about 0.4 eV.", "r²SCAN": -1.99, "PBEsol": -1.62, "RPBE": -1.81}], "agreement": {"margin": 0.05, "all methods": {"on_each_member's_sign": {"agree": 4, "disagree": 0}, "on_each_pair's_order": {"agree": 5, "disagree": 0, "too_close_to_tell": 1}}, "PBEsol against r²SCAN": {"on_each_member's_sign": {"agree": 4, "disagree": 0}, "on_each_pair's_order": {"agree": 5, "disagree": 0, "too_close_to_tell": 1}, "mean_difference": 0.367, "mean_absolute_difference_as_percent_of_the_mean_size": 17.6, "mean_absolute_difference_in_changes_between_members_as_percent_of_their_mean_size": 46.0}, "RPBE against r²SCAN": {"on_each_member's_sign": {"agree": 4, "disagree": 0}, "on_each_pair's_order": {"agree": 5, "disagree": 0, "too_close_to_tell": 1}, "mean_difference": 0.128, "mean_absolute_difference_as_percent_of_the_mean_size": 6.1, "mean_absolute_difference_in_changes_between_members_as_percent_of_their_mean_size": 17.0}}}]}